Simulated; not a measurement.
{"formula": "Ba2PdAu4Ga3", "space_group": "P-4m2", "property": "Bader charges", "method": {"name": "r²SCAN, with Bader's analysis of the density", "program": "our DFT code", "known_error": "In our tests on over 100 crystals, our DFT code's and VASP's mean charges of an element differed by 0.01 e in the median, and by about 0.3 e at most, in perchlorates, where our DFT code's match a calculation with all the electrons."}, "notes": ["Sites are numbered by element in the order of the structure's list, and are given only where an element's atoms differ by 0.05 e or more.", "A Bader charge is not an oxidation state: in a salt it's usually smaller, and in an alloy it also counts how the atoms share the space.", "Our own script averages the atoms' charges, and gives any maximum of the density on a bond between two like atoms of a non-metal or metalloid to those atoms.", "Electrons between the atoms, as in an electride, count as an atom's unless the density has a maximum there.", "The values leave out spin–orbit coupling."], "structure": {"cell": {"a": 4.604, "c": 10.741}, "sites": [["Ba", "2g", 0, 0.5, 0.2425], ["Pd", "1a", 0, 0, 0], ["Au", "1c", 0.5, 0.5, 0.5], ["Au", "1d", 0, 0, 0.5], ["Au", "2g", 0, 0.5, 0.8623], ["Ga", "1b", 0.5, 0.5, 0], ["Ga", "2g", 0, 0.5, 0.6186]], "relaxed_in": "r²SCAN", "starting_structure": "a calculated one from the Alexandria database"}, "values": {"mean_charges_e": {"Ba": 1.33, "Pd": -0.34, "Au": -0.85, "Ga": 0.36}, "charges_of_unlike_sites_e": {"Au1": -0.82, "Au2": -0.82, "Au3": -0.89, "Ga1": 0.29, "Ga2": 0.4}, "mean_basin_volumes_Å3": {"Ba": 25.3, "Pd": 21.1, "Au": 26.2, "Ga": 17.1}}, "ground_state": {"method": "r²SCAN", "program": "our DFT code", "energy_above_hull_meV_per_atom": 96, "magnetic_order": "none"}, "run_times": {"this_property": ["Our DFT code, r²SCAN single point with Bader charges (10 atoms, 384 k-points): 87 s on 4 vCPUs (Intel Xeon)."]}}